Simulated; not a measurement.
{"material": "amorphous SiO₂/largely crystalline HfO₂ with an oxide layer of 50% Li and 50% Sc", "family": "dipole layers between amorphous silica and largely crystalline hafnia", "design": {"dopant": "Sc", "codopant": "Li", "share": 50}, "added_cations_1e14_per_cm2": {"Li": 3.63, "Sc": 3.63}, "method": "Learned potentials made this structure. NEP89 quenched the two films, and PET-MAD relaxed them, and then, with every mass set to 25 u, melted the middle of the stack at 5000 K, held it at 3200 K for 4.5 ps, cooled it to 1400 K in 9 ps and then to 100 K, and relaxed it. r²SCAN at 500 eV (PAW, Γ point, dipole correction) then relaxed it for up to 12 steps, towards 0.12 eV/Å. Atoms tagged 0 stayed where the potentials put them, and those tagged 2 moved as one body. The undoped stacks' and crystalline oxides' values were calculated beforehand in the DFT code, with the same PAW files. A threshold shift is the vacuum step of a blank, which is the same stack with a layer of HfO₂, less this stack's.", "check_against_measurements": "This method missed its check: for six elements, differences between mean shifts were 0.32 V off, where 0.25 was allowed and predicting no change gives 0.44. That supports a large change's direction, and not its size. The other quantities are unchecked. No measured shift was compared for Li. Measured with Sc alone, in other stacks: −0.05 V for a whole film of its oxide, with fixed charge taken out (Adachi et al., ECS Transactions 11(4), 157, 2007).", "limits": "There is no silicon channel, gate metal or fixed charge, and the layer was put at the interface by hand. The potentials have no explicit long-range electrostatics. PET-MAD's energies favour large dipoles more than r²SCAN's do, so it probably exaggerates differences between layers. The slab's free faces can set its gap. The melt's height is fixed by an assumed volume for each oxide, which the added thickness mostly repeats.", "note": "This is one small glass. Its step scatters from glass to glass by 0.6 to 1.2 V, depending on the layer, so only the mean of many is a prediction. A state's shares are as the DFT code divides it among the atoms, and another division would give other shares.", "zero_of_the_shifts": "The blank only adds HfO₂ to HfO₂, which should shift nothing, yet its vacuum step lies 0.26 ± 0.05 V from that of the stack with no layer, for an unknown cause. So the zero of these shifts is unsure by about that much, and those from the blank were mostly more negative than the measured ones.", "threshold_shift_of_all_cells_V": {"mean": -0.654, "standard_error": 0.082, "cells": 128, "mean_from_the_stack_with_no_layer": -0.389}, "r2SCAN": {"vacuum_step_hafnia_less_silica_eV": -1.587, "slab_gap_eV": 3.634, "highest_filled_state_shares": {"Si": 0.03, "O": 0.95, "Hf": 0.0, "Sc": 0.01, "Li": 0.0}, "lowest_empty_state_shares": {"Si": 0.0, "O": 0.52, "Hf": 0.48, "Sc": 0.0, "Li": 0.0}, "threshold_shift_V": 0.426, "largest_force_left_eV_per_angstrom": 0.341, "dopants": {"Li": {"effective_coordination_number": 3.5, "oxygen_bond_angstrom": 2.01, "share_of_its_oxygens_on_Si": 0.71, "share_of_its_oxygens_on_Hf": 0.5}, "Sc": {"effective_coordination_number": 4.47, "oxygen_bond_angstrom": 2.062, "share_of_its_oxygens_on_Si": 0.72, "share_of_its_oxygens_on_Hf": 0.56}}, "Si_O_Si_bridges": 40, "oxygens_on_one_Si": 17, "O_O_bonds": 0}, "structure_from_the_learned_potentials": {"cell_angstrom": [10.5, 10.5, 29.0], "elements": "Si Si O O Si O Si O Si Si O O O O O O Si O O Si O O Si O O O O O Si O O O O Si O O Si Si O O Si O Si Si O O Si Si O O O O O O Si O O O O O O O Si O O Si O Si Si O O Si O O O O O O Hf O Hf O O O Hf O O O O O O O Hf O O Hf O O O Hf O Hf Hf Hf Hf O Hf O Hf Hf O Hf O O O O O Hf O O Hf Hf O O Hf Hf O O O O O O O O O Hf Hf O O O Hf O Hf Hf O O O Sc Li Sc O Sc O O O Li Li Li Sc O", "tags": "0101000011100001110111100100111111100110000111000101011000111001111011102221111221112111112212221111212212212112212121122121211112111222112111121111111111111111", "positions_angstrom": [[4.026, 0.804, 6.439], [7.186, 3.731, 12.309], [7.85, 9.579, 5.593], [8.318, 5.91, 10.047], [6.425, 9.243, 6.351], [7.815, 1.216, 8.807], [9.622, 6.257, 6.268], [5.628, 2.714, 9.086], [5.015, 7.624, 11.155], [1.858, 3.286, 10.507], [8.326, 7.37, 14.756], [0.784, 2.546, 5.748], [5.471, 4.987, 5.799], [0.204, 5.222, 5.568], [9.85, 6.064, 7.887], [6.262, 7.52, 10.115], [6.835, 1.97, 9.939], [1.991, 9.938, 9.866], [6.724, 6.075, 7.86], [6.799, 6.14, 9.473], [2.424, 5.736, 11.846], [3.404, 3.87, 10.361], [9.052, 3.379, 14.682], [9.876, 7.841, 5.921], [8.093, 5.905, 5.759], [5.111, 9.009, 11.986], [2.8, 4.302, 5.687], [1.184, 4.244, 7.761], [8.79, 6.089, 11.637], [6.268, 0.939, 11.014], [1.408, 6.432, 9.401], [2.004, 1.948, 9.624], [5.702, 3.407, 12.73], [4.687, 3.988, 9.365], [5.688, 5.073, 10.021], [3.598, 0.368, 7.972], [8.024, 10.09, 8.716], [2.225, 6.872, 10.743], [5.055, 6.569, 12.382], [4.524, 2.376, 6.283], [1.084, 0.961, 6.051], [5.212, 10.276, 5.967], [9.383, 9.387, 6.163], [8.968, 9.256, 11.555], [8.387, 3.039, 13.204], [4.326, 0.708, 13.792], [1.238, 4.073, 6.149], [2.177, 0.593, 8.761], [4.113, 4.438, 7.94], [1.662, 6.324, 14.89], [6.049, 7.687, 5.952], [3.665, 7.447, 10.267], [2.629, 0.649, 5.571], [8.204, 9.469, 10.17], [8.259, 9.012, 14.346], [6.734, 9.429, 7.953], [9.28, 9.691, 7.768], [1.032, 0.646, 7.639], [7.653, 3.135, 10.798], [0.478, 4.112, 9.978], [1.392, 8.033, 11.493], [10.432, 10.447, 5.47], [4.257, 4.004, 6.382], [0.974, 1.248, 17.074], [7.551, 5.337, 12.388], [1.41, 9.628, 11.352], [10.353, 10.072, 11.439], [0.467, 5.274, 8.781], [3.074, 10.171, 13.948], [8.951, 7.679, 11.888], [2.204, 10.323, 12.562], [6.55, 6.152, 6.266], [5.441, 9.769, 22.718], [7.906, 8.35, 21.376], [2.891, 9.893, 22.832], [0.107, 1.156, 20.811], [2.034, 0.035, 15.195], [10.454, 4.146, 14.519], [2.602, 2.721, 17.583], [10.414, 9.921, 22.874], [9.742, 1.346, 22.522], [4.209, 6.25, 18.21], [0.088, 8.292, 20.79], [8.479, 6.448, 19.66], [9.509, 4.684, 22.389], [3.509, 8.665, 14.303], [9.293, 2.911, 18.492], [10.049, 9.019, 14.261], [6.57, 3.13, 19.318], [0.119, 4.661, 20.763], [3.002, 6.55, 22.759], [7.93, 4.498, 21.205], [5.053, 4.522, 18.632], [0.506, 3.009, 22.668], [8.375, 6.376, 22.849], [6.662, 9.954, 21.148], [6.555, 9.124, 14.379], [1.44, 3.133, 12.054], [5.345, 5.137, 20.66], [1.349, 4.846, 13.305], [5.47, 1.294, 20.913], [7.471, 10.023, 17.386], [4.146, 8.232, 22.27], [1.835, 3.005, 21.142], [9.992, 7.619, 18.664], [2.658, 8.26, 20.856], [1.547, 9.956, 21.225], [5.432, 8.028, 20.562], [4.197, 1.046, 22.522], [5.316, 1.445, 18.77], [5.346, 6.268, 15.473], [9.568, 8.025, 22.426], [0.315, 6.436, 22.73], [6.11, 10.013, 19.156], [2.736, 4.798, 20.915], [1.928, 4.507, 17.008], [5.723, 1.736, 23.53], [3.325, 5.36, 15.816], [1.385, 10.149, 19.139], [8.593, 2.956, 23.23], [6.872, 6.324, 21.332], [8.195, 4.373, 19.11], [7.981, 0.866, 21.801], [1.341, 2.791, 19.149], [4.265, 4.933, 22.424], [7.366, 6.134, 16.085], [3.896, 2.963, 19.214], [6.553, 1.218, 17.27], [10.147, 5.394, 12.111], [3.422, 3.01, 22.593], [3.767, 8.814, 17.527], [3.67, 0.944, 17.633], [6.776, 8.072, 17.357], [5.494, 6.762, 22.706], [2.676, 1.142, 21.001], [1.629, 6.46, 21.161], [10.374, 1.258, 18.753], [6.844, 5.24, 17.888], [5.954, 4.289, 23.21], [0.576, 8.631, 16.964], [2.207, 9.925, 17.277], [9.074, 10.117, 18.56], [5.137, 7.957, 18.504], [6.783, 2.803, 22.291], [1.019, 6.568, 19.134], [9.41, 1.924, 15.266], [3.166, 4.254, 14.217], [5.982, 0.063, 12.733], [4.37, 4.839, 12.309], [10.424, 0.306, 15.277], [4.342, 3.778, 16.846], [0.007, 7.379, 15.43], [8.482, 9.999, 15.7], [8.021, 4.385, 15.473], [9.326, 6.578, 17.063], [0.917, 4.772, 18.591], [9.87, 3.44, 11.55], [4.387, 2.677, 13.815], [5.163, 7.737, 13.99], [8.147, 9.888, 12.829]]}, "structure_after_r2SCAN": {"cell_angstrom": [10.5, 10.5, 29.0], "elements": "Si Si O O Si O Si O Si Si O O O O O O Si O O Si O O Si O O O O O Si O O O O Si O O Si Si O O Si O Si Si O O Si Si O O O O O O Si O O O O O O O Si O O Si O Si Si O O Si O O O O O O Hf O Hf O O O Hf O O O O O O O Hf O O Hf O O O Hf O Hf Hf Hf Hf O Hf O Hf Hf O Hf O O O O O Hf O O Hf Hf O O Hf Hf O O O O O O O O O Hf Hf O O O Hf O Hf Hf O O O Sc Li Sc O Sc O O O Li Li Li Sc O", "tags": "0101000011100001110111100100111111100110000111000101011000111001111011102221111221112111112212221111212212212112212121122121211112111222112111121111111111111111", "positions_angstrom": [[4.026, 0.804, 6.439], [7.146, 3.756, 12.244], [7.85, 9.579, 5.593], [8.237, 5.952, 10.006], [6.425, 9.243, 6.351], [7.815, 1.216, 8.807], [9.622, 6.257, 6.268], [5.628, 2.714, 9.086], [4.992, 7.685, 11.218], [1.826, 3.272, 10.502], [7.823, 7.375, 14.671], [0.784, 2.546, 5.748], [5.471, 4.987, 5.799], [0.204, 5.222, 5.568], [9.85, 6.064, 7.887], [6.165, 7.549, 10.101], [6.834, 1.976, 9.919], [1.849, 9.934, 9.837], [6.724, 6.075, 7.86], [6.717, 6.173, 9.462], [2.362, 5.779, 11.859], [3.371, 3.874, 10.372], [8.998, 3.606, 14.55], [9.876, 7.841, 5.921], [8.093, 5.905, 5.759], [5.246, 9.031, 12.099], [2.8, 4.302, 5.687], [1.184, 4.244, 7.761], [8.711, 6.11, 11.576], [6.28, 0.97, 11.026], [1.448, 6.41, 9.385], [2.021, 1.933, 9.64], [5.69, 3.364, 12.717], [4.66, 3.976, 9.371], [5.627, 5.09, 10.029], [3.598, 0.368, 7.972], [8.024, 10.09, 8.716], [2.164, 6.922, 10.752], [5.006, 6.606, 12.415], [4.524, 2.376, 6.283], [1.084, 0.961, 6.051], [5.212, 10.276, 5.967], [9.383, 9.387, 6.163], [8.857, 9.258, 11.608], [8.424, 3.126, 13.076], [4.193, 0.749, 13.782], [1.238, 4.073, 6.149], [2.177, 0.593, 8.761], [4.113, 4.438, 7.94], [1.631, 6.302, 14.809], [6.049, 7.687, 5.952], [3.588, 7.605, 10.396], [2.629, 0.649, 5.571], [8.189, 9.491, 10.181], [8.146, 9.02, 14.397], [6.734, 9.429, 7.953], [9.28, 9.691, 7.768], [1.032, 0.646, 7.639], [7.638, 3.171, 10.737], [0.456, 4.09, 9.946], [1.208, 8.026, 11.436], [10.432, 10.447, 5.47], [4.257, 4.004, 6.382], [0.534, 0.878, 16.881], [7.477, 5.364, 12.343], [1.287, 9.622, 11.324], [10.248, 10.103, 11.595], [0.467, 5.274, 8.781], [3.001, 10.144, 13.895], [8.827, 7.685, 11.893], [2.186, 10.274, 12.477], [6.55, 6.152, 6.266], [4.904, 9.459, 22.504], [7.37, 8.04, 21.161], [2.354, 9.583, 22.617], [-0.447, 0.844, 20.585], [1.85, -0.091, 15.061], [10.056, 4.862, 14.483], [2.161, 2.438, 17.398], [9.877, 9.61, 22.66], [9.206, 1.036, 22.307], [3.848, 5.945, 17.872], [-0.444, 7.996, 20.589], [8.001, 6.156, 19.483], [8.973, 4.373, 22.174], [3.525, 8.675, 14.257], [8.789, 2.523, 18.289], [9.84, 8.785, 14.262], [6.127, 2.834, 19.147], [-0.48, 4.302, 20.511], [2.466, 6.24, 22.545], [7.394, 4.188, 20.99], [4.656, 4.198, 18.43], [-0.031, 2.699, 22.454], [7.839, 6.066, 22.635], [6.126, 9.644, 20.934], [6.444, 9.389, 14.754], [1.344, 3.131, 12.039], [4.798, 4.841, 20.45], [1.256, 4.87, 13.216], [4.934, 0.984, 20.698], [6.993, 9.79, 16.912], [3.609, 7.922, 22.055], [1.299, 2.695, 20.928], [9.554, 7.435, 18.47], [2.122, 7.949, 20.641], [1.01, 9.646, 21.011], [4.889, 7.746, 20.346], [3.661, 0.736, 22.308], [4.87, 1.14, 18.55], [5.072, 6.129, 15.336], [9.031, 7.715, 22.212], [-0.221, 6.126, 22.516], [5.68, 9.728, 18.908], [2.199, 4.487, 20.7], [1.59, 4.262, 16.832], [5.186, 1.426, 23.316], [3.094, 5.228, 15.782], [0.884, 9.808, 18.942], [8.056, 2.646, 23.016], [6.335, 6.014, 21.117], [7.799, 4.062, 18.944], [7.445, 0.556, 21.586], [0.858, 2.469, 18.92], [3.728, 4.623, 22.209], [7.045, 5.948, 15.998], [3.441, 2.688, 19.018], [6.093, 0.98, 17.028], [10.094, 5.411, 11.932], [2.885, 2.7, 22.378], [3.387, 8.544, 17.363], [3.211, 0.643, 17.506], [6.396, 7.806, 17.159], [4.957, 6.452, 22.492], [2.139, 0.831, 20.786], [1.092, 6.15, 20.947], [9.854, 0.869, 18.516], [6.457, 4.957, 17.721], [5.417, 3.979, 22.996], [0.31, 8.177, 16.857], [1.782, 9.596, 17.104], [8.588, 9.718, 18.27], [4.762, 7.672, 18.286], [6.246, 2.493, 22.076], [0.519, 6.269, 18.967], [9.803, 2.262, 14.957], [2.976, 4.153, 14.117], [5.902, 0.219, 12.778], [4.327, 4.853, 12.334], [10.322, 0.393, 14.945], [3.991, 3.448, 16.662], [-0.267, 6.984, 15.278], [8.51, 10.19, 15.621], [7.73, 4.19, 15.384], [8.93, 6.347, 16.89], [0.495, 4.516, 18.336], [9.73, 3.463, 11.371], [4.307, 2.712, 13.902], [5.193, 7.759, 14.046], [7.971, 9.845, 12.882]]}, "run_times": ["melt and quench of 2 cells with the learned potential PET-MAD, 64 runs (160 atoms): 2,253 to 5,041 s each on 4 vCPUs (AMD EPYC, Intel Xeon).", "r²SCAN relaxation, 128 runs (160 atoms): 98 to 742 s each on 16 vCPUs (AMD EPYC, Intel Xeon).", "HSE06 single point, 4 runs (160 atoms): 437 to 565 s each on 16 vCPUs (AMD EPYC)."]}